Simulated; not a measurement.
{"molecule": "MoH2Cl", "what": "The cross section and rate for the ionisation of chlorodihydridomolybdenum by electrons, with its polarisability, in the gas", "formula": "H2ClMo", "about": "Each species is calculated as one molecule in vacuum, in its lowest form found. Molecules are chosen to fill series, and some have never been made.", "series": ["The ions of MH2Cl, in the gas", "The ions of MoClX2, in the gas", "The ions of MoH2X, in the gas", "The ions of MoHₙCl, in the gas", "The ions of MoH₃₋ₙClₙ, in the gas", "The ions of MoH2Clₙ, in the gas"], "method": {"structure": "The lowest form found of the neutral, a quartet, from starts that the learned potential OrbMol-v2 proposed. It was relaxed in ωB97X-D3(BJ), in PySCF.", "cross_section": "The binary-encounter-Bethe (BEB) model of Kim and Rudd (Phys. Rev. A 50, 3954), a formula with no fitted constant, on the binding and kinetic energies of Hartree–Fock orbitals from PySCF 2.15.1. Those are in def2-TZVP. The level with the largest share (86%) of the orbital that ωB97X-D3(BJ)'s ion lacks is moved to ωB97M-V's vertical ionisation energy, as is any that lies above that, and the others keep Hartree–Fock's energies, which are often too deep. The rates depend strongly on those levels, so they're rougher than the peak. It's the total over all the ions that a collision gives, but leaves out excitation followed by autoionisation. Orbitals of like energies are listed together. Atoms beyond Ne have that basis uncontracted, and SBKJC core potentials, after Huo and Kim (Chem. Phys. Lett. 319, 576). Ionisation from those cores is left out.", "on_G₀W₀'s_levels": "The same sum, on ωB97X-D3(BJ)'s orbitals in that basis, with their binding energies from PySCF's G₀W₀ (density-fitted, by analytic continuation), and with no level moved. Each estimates a band of the photoelectron spectrum, without spin–orbit coupling, though beyond about 20 eV a real band often breaks up into satellites. Levels that DFT puts deeper than 40 eV only keep DFT's energies, and are marked so. A level's make-up is Löwdin's, in the free atoms' orbitals. Each spin has levels of its own, which only roughly stand for the ion's multiplets.", "dipole_and_polarisability": "ωB97M-V without its VV10 term, in PySCF, with all electrons in x2c-TZVPPall and diffuse functions. The polarisability is the electronic part alone, from the dipole in small static fields."}, "checks_against_measurements": ["On 1 measured peak cross section of a transition metal's compound, BEB on Hartree–Fock's levels is off by 0.30 Å² (2.0%), but that is too few to judge. BEB on G₀W₀'s levels is off by 9.7%.", "The rates, and the cross sections away from the peak, aren't checked.", "On 23 measured first photoelectron bands of transition metals' compounds (mostly closed shells), G₀W₀ is off by a mean of 0.25 eV (2.6%) and at most 0.7 eV, which passes the limit of 5% that was set beforehand. Their deeper levels aren't checked.", "On 16 measured polarisabilities (of hydrides, halides, three metallocenes and OsO4), ωB97M-V is off by a mean of 0.31 Å³ (3.6%), which passes the limit of 6% that was set beforehand, as do its trends. It had no case like this one, so this counts as unchecked."], "vertical_ionisation_energy_eV": {"ωB97M-V": 8.97, "PBE0-D3(BJ)": 8.97, "r²SCAN-D4": 8.91, "B2GP-PLYP-D3(BJ)": 8.91, "CCSD(T)": 8.92}, "Hartree–Fock_orbitals_[binding_eV,kinetic_eV,electrons]": [[10.7, 39.6, 1, "moved to the ionisation energy"], [11.3, 37.8, 2], [12.3, 21.6, 2], [12.6, 19.9, 1], [12.7, 23.3, 1], [12.7, 34.4, 2], [13.6, 30.9, 1], [13.7, 25.2, 1], [13.7, 35.4, 1], [14.2, 33.2, 1], [28.7, 15.8, 2], [47.7, 51.3, 1], [48.9, 50.3, 2], [54.2, 49.7, 3], [80.6, 33.2, 1], [84.9, 32.5, 1]], "BEB_cross_section_Å²": {"10 eV": 0.0768, "12 eV": 0.295, "15 eV": 1.56, "20 eV": 3.92, "30 eV": 6.71, "50 eV": 8.67, "70 eV": 8.99, "100 eV": 8.63, "200 eV": 6.75, "500 eV": 3.93, "1000 eV": 2.37}, "its_peak": {"eV": 69, "Å²": 8.99}, "BEB_rate_coefficient_for_Maxwellian_electrons_m³_per_s": {"kT = 2 eV": {"value": 2.4e-16, "with_the_methods'_highest_and_lowest_ionisation_energies": [2.4e-16, 2.5e-16]}, "kT = 3 eV": {"value": 2e-15, "with_the_methods'_highest_and_lowest_ionisation_energies": [2e-15, 2.1e-15]}, "kT = 5 eV": {"value": 1.3e-14, "with_the_methods'_highest_and_lowest_ionisation_energies": [1.3e-14, 1.4e-14]}, "kT = 10 eV": {"value": 6.8e-14, "with_the_methods'_highest_and_lowest_ionisation_energies": [6.8e-14, 6.8e-14]}}, "on_G₀W₀'s_levels": {"G₀W₀_levels_[binding_eV,kinetic_eV,electrons,make-up]": [[9.1, 45.8, 1, "66% Mo 4d, 24% Cl 3p"], [9.4, 48.2, 2, "80% Mo 4d"], [11.3, 24.2, 1, "47% H 1s, 32% Cl 3p"], [11.6, 20.4, 1, "43% H 1s, 36% Cl 3p"], [11.7, 29.2, 1, "39% H 1s, 35% Mo 4d"], [11.9, 22.7, 1, "57% Cl 3p, 20% H 1s"], [11.9, 23.3, 1, "49% H 1s, 23% Mo 4d"], [12.0, 25.2, 1, "60% Cl 3p, 26% Mo 4d"], [12.5, 28.1, 2, "57% Cl 3p, 34% Mo 4d"], [13.1, 27.5, 2, "80% Cl 3p"], [24.4, 15.9, 2, "91% Cl 3s"], [44.4, 50.6, 2, "98% Mo 4p", "DFT's"], [45.0, 49.9, 1, "98% Mo 4p", "DFT's"], [47.0, 50.0, 3, "99% Mo 4p", "DFT's"], [72.0, 33.2, 1, "98% Mo 4s", "DFT's"], [73.9, 33.0, 1, "98% Mo 4s", "DFT's"]], "BEB_cross_section_Å²": {"10 eV": 0.125, "12 eV": 0.58, "15 eV": 2.39, "20 eV": 5.02, "30 eV": 8.05, "50 eV": 10.1, "70 eV": 10.3, "100 eV": 9.82, "200 eV": 7.59, "500 eV": 4.38, "1000 eV": 2.63}, "its_peak": {"eV": 66, "Å²": 10.3}, "BEB_rate_coefficient_for_Maxwellian_electrons_m³_per_s": {"kT = 2 eV": 3.8e-16, "kT = 3 eV": 3e-15, "kT = 5 eV": 1.8e-14, "kT = 10 eV": 8.4e-14}, "agreement": "Its first level, at 9.08 eV, is 1% above ωB97M-V's vertical ionisation energy without its spin–orbit shift. Its peak is 15% above that on Hartree–Fock's levels, and its rate at kT = 3 eV is 45% above theirs."}, "in_ωB97M-V": {"dipole_moment_D": 2.74, "mean_polarisability_Å³": 9.13}, "atoms_in_ωB97X-D3(BJ)_Å": "Mo 0.000 0.000 0.000; H 0.556 -1.520 -0.492; H -1.220 0.463 -1.077; Cl 1.662 1.510 0.058", "run_times": ["ωB97X-D3(BJ) relaxations of a neutral species, with its vibrations, and its single points in four functionals and with spin–orbit coupling, and its ions at that structure, its Hartree–Fock orbitals and its dipole in small fields, in PySCF (4 atoms): 459 s on 4 vCPUs (AMD EPYC).", "ωB97X-D3(BJ) single points of a neutral and its cation, with the neutral's Hartree–Fock orbitals and G0W0 levels, in PySCF (4 atoms): 42 s on 4 vCPUs (Intel Xeon)."]}